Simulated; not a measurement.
{"formula": "Li2Lu3Ge3", "space_group": "Cmcm", "property": "relaxed structure and formation energy", "method": {"name": "r²SCAN", "program": "dft", "known_error": "On alloys and other crystals with few anions or none in our tests, it missed measured formation enthalpies by 0.05 eV per atom and volumes by 1.5% on average. Its competing phases and elements may have used any of our builds. Put on one zero, their energies agreed within 0.13 meV per atom in nine of ten, but about one magnetic run in fifty ended in another state."}, "notes": ["A learned potential took the relaxation's first steps, and DFT finished it. No distortion of lower symmetry was looked for, except any that an order of spins or orbitals brings, so the crystal may be unstable against one.", "The hull is built from a list of measured and predicted phases of these elements, in the same method. Most of those were relaxed by a learned potential and then loosely by DFT, which in a few left the potential's cell as it was.", "The states at the Fermi level are averaged over about 0.1 eV.", "A label such as Lu1 counts that element's sites, in the structure's order.", "Our list of phases has no other structure of this formula, so none was compared.", "r²SCAN can give a metal moments that are too large, or that the real one lacks, and can choose the wrong order."], "caution": "Some of these results are doubtful; see the notes after them.", "values": {"formation_energy_eV_per_atom": -0.709, "energy_above_hull_meV_per_atom": 90, "cohesive_energy_eV_per_atom": 4.18, "band_gap_eV": 0.0, "states_at_fermi_level_per_eV_per_atom": 0.24, "unenhanced_sommerfeld_coefficient_mJ_per_K2_per_mol_of_atoms": 0.57, "density_g_per_cm3": 8.01, "volume_Å3_per_atom": 19.6, "magnetic_order": "ferromagnetic", "kind_of_order_is_decided_in_this_method": false, "net_moment_μB_per_formula_unit": 0.9, "dimensions_of_bonding": 3, "is_polar": false, "nearest_neighbours_Å": {"Li–Ge": 2.5, "Lu–Ge": 2.86}, "neighbours": {"Li": "4 Ge (2 at 2.50, 1 at 2.62 and 1 at 2.66 Å), 2 Li at 3.07 Å and 6 Lu at 3.13 to 3.27 Å", "Lu1": "5 Ge (2 at 2.86, 2 at 2.97 and 1 at 3.39 Å), 4 Li at 3.26 Å and 6 Lu (4 at 3.60 and 2 at 3.69 Å)", "Lu2": "6 Ge (2 at 2.95, 2 at 2.96 and 2 at 3.06 Å), 4 Li (2 at 3.13, 1 at 3.18 and 1 at 3.27 Å) and 5 Lu (3 at 3.60, 1 at 3.66 and 1 at 3.69 Å)", "Ge1": "2 Li at 2.66 Å (125° apart) and 7 Lu (4 at 2.95, 2 at 2.97 and 1 at 3.39 Å)", "Ge2": "3 Li (2 at 2.50 and 1 at 2.62 Å), 1 Ge at 2.53 Å and 5 Lu (1 at 2.86, 2 at 2.96 and 2 at 3.06 Å)"}, "lowest_mixture_of_other_formulas": [{"formula": "LiLuGe", "space_group": "P-62m", "share_of_atoms": 0.625, "formation_energy_eV_per_atom": -0.762, "structure_is_from": "the Materials Project"}, {"formula": "LiLu4Ge4", "space_group": "Pnma", "share_of_atoms": 0.375, "formation_energy_eV_per_atom": -0.86, "structure_is_from": "the Materials Project"}], "energy_above_that_mixture_meV_per_atom": 90}, "measured": ["Measured: volume 18.21 Å³/atom (diffraction)."], "structure": {"cell": {"a": 4.115, "b": 11.046, "c": 13.795}, "sites": [["Li", "8f", 0, 0.2211, 0.0792], ["Lu", "4c", 0, 0.6389, 0.25], ["Lu", "8f", 0, 0.0712, 0.6173], ["Ge", "4c", 0, 0.3322, 0.25], ["Ge", "8f", 0, 0.4004, 0.5451]], "relaxed_in": "r²SCAN", "before_relaxation": {"source": "a calculated one from the Materials Project", "space_group": "Cmcm", "cell": {"a": 4.132, "b": 11.169, "c": 13.888}, "sites": [["Li", "8f", 0, 0.2218, 0.0785], ["Lu", "4c", 0, 0.6388, 0.25], ["Lu", "8f", 0, 0.0696, 0.6188], ["Ge", "4c", 0, 0.3322, 0.25], ["Ge", "8f", 0, 0.4005, 0.5452]]}}, "notes_on_the_results": {"notes": ["The formation energy is relative to bcc Li, hcp Lu (ferromagnetic in r²SCAN, unlike the real metal; the moments lower that metal by about 25 meV per Lu atom) and diamond Ge.", "The relaxed crystal is itself among the listed phases, one from the Materials Project, and the Materials Project or the COD lists a sample in its space group.", "The magnetic order is undecided, since a rougher run with opposed spins, which are slight within the atomic spheres, ended near or below parallel spins and wasn't followed up.", "Its electrons could fill whole bands, but these overlap the next by at least 0.77 eV."]}, "run_times": {"relaxation_and_ground_state": ["r²SCAN single point, 2 runs (16 atoms): 17 s (120 k-points, light settings) and 26 s (40 k-points, spin-polarised) on 4 vCPUs (AMD EPYC).", "r²SCAN single point, 9 runs: from 11 s (16 atoms, 120 k-points, spin-polarised, light settings) to 28 s (16 atoms, 288 k-points, spin-polarised) on 16 vCPUs (AMD EPYC), summing to 2.7 min.", "r²SCAN relaxation, 2 runs (16 atoms, 180 k-points, 6 steps): 19 s and 37 s (spin-polarised) on 16 vCPUs (AMD EPYC).", "r²SCAN single point with band energies, 3 runs (16 atoms, 288 k-points, spin-polarised): from 32 s (bands at 17 k-points) to 67 s (bands at 150 k-points) on 16 vCPUs (AMD EPYC), summing to 2.2 min.", "Together these used 96 vCPU-minutes."]}}